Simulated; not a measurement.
{"formula": "BaPdInSn2", "space_group": "I4mm", "property": "plasma frequency and Fermi velocity", "method": {"name": "r²SCAN", "program": "The DFT code and BoltzTraP2 26.3.1", "known_error": "In our tests on 28 metals, its plasma frequencies missed the measured ones by 13% in the median and were mostly too high, most of all in the magnets Fe and FeSn, at 1.7 and 2.6 times the measured."}, "notes": ["BoltzTraP2 interpolated the bands from 957 irreducible k-points. The sums over the Fermi surface are at 300 K, without spin–orbit coupling. The plasma frequency is Drude's, unscreened. All electrons are taken to have one mean free path λ, which isn't calculated. Correlations that make electrons heavier are left out."], "values": {"plasma_frequency_eV": 3.96, "rms_fermi_velocity_1e5_m_per_s": 7.13, "resistivity_times_mean_free_path_1e-16_ohm_m2": 23.5, "lowest_plasma_frequency_eV": 3.89, "highest_plasma_frequency_eV": 4.1, "resistivity_times_mean_free_path_along_best_axis_1e-16_ohm_m2": 22.0, "resistivity_times_mean_free_path_along_worst_axis_1e-16_ohm_m2": 24.4}, "structure": {"cell": {"a": 4.901, "c": 11.351}, "sites": [["Ba", "2a", 0, 0, 0], ["Pd", "2a", 0, 0, 0.3531], ["In", "2a", 0, 0, 0.5892], ["Sn", "4b", 0, 0.5, 0.2527]], "relaxed_in": "r²SCAN", "starting_structure": "a calculated one from the Open Quantum Materials Database"}, "ground_state": {"method": "r²SCAN", "program": "dft", "energy_above_hull_meV_per_atom": 9, "magnetic_order": "none"}, "notes_on_the_results": {"notes": ["The plasma frequency is 3.89 eV in the ab plane and 4.10 along c, with a root mean square of 3.96. On their own k-mesh, these sums have 0.32 states per eV and atom at the Fermi level.", "The resistivity times λ is 24.4 × 10⁻¹⁶ Ω m² in the ab plane and 22.0 along c, with a harmonic mean of 23.5."]}, "run_times": {"this_property": ["r²SCAN single point with band energies, 2 runs (5 atoms, 400 k-points): 19 s (bands at 60 k-points) and 29 s (bands at 153 k-points) on 4 vCPUs (AMD EPYC).", "r²SCAN single point with band energies, 5 runs (5 atoms, 400 k-points): from 17 s to 23 s (both of those: bands at 320 k-points) on 16 vCPUs (AMD EPYC), summing to 1.8 min.", "BoltzTraP2, band interpolation and Boltzmann transport, 4 runs (5 atoms, 4 bands): from 10 s (60 irreducible k-points) to 23 s (957 irreducible k-points) on 4 vCPUs (AMD EPYC), summing to 58 s.", "Together these used 35 vCPU-minutes."]}}